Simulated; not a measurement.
{"formula": "Cu3AsSeS3", "space_group": "Cm", "property": "surface energy and work function", "of": {"face": "(2 2 1)", "terminations": ["Cu3AsSeS3, with Cu3AsSeS3 at 1.89 Å beneath it as cut", "Cu3AsSeS3, with Cu3AsSeS3 at 1.89 Å beneath it as cut"]}, "method": {"name": "r²SCAN on a slab", "program": "dft", "known_error": "In our r²SCAN tests, work functions were 0.2 eV too low on average and up to 0.7 (37 faces of 16 crystals), and five elements' mean surface energies within 21% of measurement; compounds' are untested."}, "notes": ["The surface stress is rough: in our test on one face of a metal, it went from 0.8 to 1.9 N/m with the mesh and the thickness.", "The cut breaks 6.2 Cu–S (2.26 to 2.30 Å), 1.2 As–S (2.29 Å), 1.2 As–Se (2.40 Å) and 1.2 Cu–Se (2.41 Å) bonds per nm², for the two new faces together.", "The slab's two sides end in the same planes, but their atoms may lie differently, so its energy and stress are their means, and any pair of numbers has one for each.", "The slab is bare and stoichiometric. A learned potential (PET-OMat) chose its cut and starting positions, from which r²SCAN relaxed it, with its middle held. A reconstruction may have been missed, and no other thickness was tried.", "The remaining notes are on the crystal's structure and ground state.", "r²SCAN puts Cu's and Ag's filled d levels too high, so such a compound's gap is typically 0.6 to 1.1 eV too narrow, and can close."], "caution": "Some of these results are doubtful; see the notes after them.", "values": {"mean_surface_energy_J_per_m2": 0.32, "work_function_eV": [5.43, 5.52], "mean_tensile_surface_stress_averaged_over_directions_N_per_m": 0.4, "outer_atoms_move_out_from_slab_middle_A": [{"Cu": -0.55, "Se": 0.02, "S": 0.06, "As": 0.16}, {"Cu": -0.51, "Se": 0.24, "S": {"least": -0.09, "greatest": 0.06}, "As": 0.15}]}, "structure": {"cell": {"a": 7.575, "b": 7.509, "c": 6.509, "beta": 125.25}, "sites": [["Cu", "2a", 0, 0, 0], ["Cu", "4b", 0.0046, 0.2646, 0.5262], ["As", "2a", 0.4894, 0, 0.0105], ["Se", "2a", 0.8767, 0, 0.2711], ["S", "2a", 0.3696, 0, 0.26], ["S", "4b", 0.3698, 0.2468, 0.7586]], "relaxed_in": "r²SCAN", "starting_structure": "a calculated one from the Open Quantum Materials Database", "slab": {"atoms": 48, "thickness_A": 11.3, "surface_cell": {"a": 5.33, "b": 15.03, "gamma": 90.2}}}, "ground_state": {"method": "r²SCAN", "program": "dft", "energy_above_hull_meV_per_atom": 33, "magnetic_order": "none"}, "notes_on_the_results": {"notes": ["The atoms of so soft a crystal can stay where the learned potential left them, with forces under the limit, so the outer atoms' moves are unsure."]}, "run_times": {"this_property": ["The learned potential PET-OMat, first guess at the structure, which DFT may not use (8 atoms): 9 s on 4 vCPUs (AMD EPYC).", "The learned potential PET-OMat, screening and relaxations of candidate slabs, 3 runs (at most 112 atoms): from 40 s (1 face) to 3.0 min (13 faces) on 16 vCPUs (Intel Xeon), summing to 4.5 min.", "r²SCAN relaxation in a fixed cell, 6 runs (cell with vacuum): from 48 s (24 atoms, 49 k-points, 5 steps) to 2.6 min (48 atoms, 25 k-points, 6 steps) on 16 vCPUs (AMD EPYC), summing to 11 min.", "r²SCAN single point, 11 runs: from 51 s (8 atoms, 1,540 k-points) to 3.5 min (24 atoms, 121 k-points, cell with vacuum) on 16 vCPUs (AMD EPYC), summing to 21 min.", "r²SCAN single point with band energies, 2 runs (cell with vacuum): 2.5 min (24 atoms, 121 k-points, bands at 38 k-points) and 4.7 min (48 atoms, 54 k-points, bands at 17 k-points) on 16 vCPUs (AMD EPYC).", "Together these used 12 vCPU-hours.", "These runs were for 6 cuts of its faces together."]}}